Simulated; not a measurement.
{"formula": "C11H23Cl2NSi2Ti", "space_group": "P-1", "property": "refractive index and optical absorption", "method": {"name": "r²SCAN+rVV10 by independent particles, moved to HSE06's gap, without excitons, local fields, phonons or spin–orbit coupling", "program": "dft", "known_error": "In our tests on three crystals of molecules or rare-gas atoms the refractive index was 6 to 9% too high, partly because their relaxed cells are denser than the measured ones."}, "notes": ["The onsets rest on HSE06's gap, which is too narrow in such crystals, and leave out excitons, which lower a real edge and so take back much of that error, or reverse it. In our two tests, that gap lay 0.3 and 0.4 eV above the measured edge of absorption.", "Coordinates of k are in the reciprocal axes of the conventional cell.", "The remaining notes are on the crystal's structure and ground state.", "In a crystal of molecules, the gap in r²SCAN+rVV10 was typically 35 to 45% narrower than by G₀W₀ in our tests."], "structure": {"cell": {"a": 6.684, "b": 8.711, "c": 13.922, "alpha": 83.97, "beta": 86.74, "gamma": 80.72}, "sites": [["N", "2i", 0.1914, 0.2973, 0.2735], ["H", "2i", 0.005, 0.1355, 0.4628], ["H", "2i", 0.0789, 0.3085, 0.4936], ["H", "2i", 0.1295, 0.2435, 0.9401], ["H", "2i", 0.1622, 0.3062, 0.6852], ["H", "2i", 0.1829, 0.4897, 0.6212], ["H", "2i", 0.1627, 0.587, 0.1029], ["H", "2i", 0.159, 0.9474, 0.022], ["H", "2i", 0.1909, 0.7355, 0.1759], ["H", "2i", 0.2044, 0.1258, 0.5426], ["H", "2i", 0.2359, 0.4564, 0.7451], ["H", "2i", 0.2545, 0.5022, 0.4518], ["H", "2i", 0.2049, 0.6881, 0.388], ["H", "2i", 0.2773, 0.9147, 0.322], ["H", "2i", 0.3702, 0.7002, 0.6736], ["H", "2i", 0.3811, 0.3873, 0.0292], ["H", "2i", 0.3255, 0.859, 0.5854], ["H", "2i", 0.395, 0.5824, 0.159], ["H", "2i", 0.435, 0.5652, 0.3648], ["H", "2i", 0.4273, 0.9096, 0.1601], ["H", "2i", 0.4271, 0.8206, 0.837], ["H", "2i", 0.4344, 0.9082, 0.4198], ["H", "2i", 0.4442, 0.6752, 0.5517], ["H", "2i", 0.5311, 0.9521, 0.3021], ["Ti", "2i", 0.1198, 0.2064, 0.1659], ["Si", "2i", 0.1386, 0.5025, 0.2815], ["Si", "2i", 0.3184, 0.1801, 0.3706], ["C", "2i", 0.1372, 0.4323, 0.6908], ["C", "2i", 0.1358, 0.189, 0.4775], ["C", "2i", 0.2285, 0.19, 0.997], ["C", "2i", 0.2297, 0.6102, 0.1684], ["C", "2i", 0.2427, 0.0358, 0.04], ["C", "2i", 0.2732, 0.5668, 0.3812], ["C", "2i", 0.3616, 0.2664, 0.0443], ["C", "2i", 0.3947, 0.9698, 0.3491], ["C", "2i", 0.3846, 0.0158, 0.1139], ["C", "2i", 0.4346, 0.7555, 0.6074], ["C", "2i", 0.461, 0.1574, 0.1155], ["Cl", "2i", 0.062, 0.9847, 0.7715], ["Cl", "2i", 0.1383, 0.6179, 0.8985]], "relaxed_in": "r²SCAN+rVV10", "starting_structure": "a measured one from the Crystallography Open Database"}, "values": {"refractive_index_at_long_wavelengths": 1.74, "electronic_permittivity": 3.02, "refractive_index_at_589_nm": 1.78, "refractive_index_at_589_nm_by_polarisation": {"at 45° from a": 1.76, "at 48° from a": 1.77, "at 32° from c": 1.81}, "birefringence_at_long_wavelengths": 0.046, "birefringence_at_589_nm": 0.058, "abbe_number": 22, "onset_of_direct_absorption_at_1_per_μm_eV": 3.42, "onset_above_band_gap_eV": 0.02, "onset_of_direct_absorption_at_10_per_μm_eV": 3.43, "direct_absorption_at_589_nm_per_μm": 0, "efficiency_of_an_ideal_solar_cell_0.5_μm_thick_by_direct_absorption_percent": 0.9}, "ground_state": {"method": "r²SCAN+rVV10", "program": "dft", "energy_above_hull_meV_per_atom": 78, "magnetic_order": "none"}, "notes_on_the_results": {"notes": ["Every transition is moved up by 0.99 eV, which makes the least direct gap 3.42 eV, as in HSE06. The band gap in HSE06 is 3.39 eV, and without phonons nothing is absorbed between the two.", "The transition across r²SCAN+rVV10's least direct gap, at the zone-boundary point k = (0, 0.5, 0), is weak: its Kane energy 2|p|²/m is 0.07 eV, as a mean over polarisations. That is summed over the 2 transitions within about 0.03 eV of the lowest. The first transition at that point whose mean Kane energy is 1 eV or more lies 2.00 eV higher. But absorption is strong just above that gap, so the transition across the least direct gap doesn't describe the edge.", "Some polarisation reaches 1 per μm at 3.42 eV, and each has done so by 3.70 eV. But they don't all reach it at once until 4.29 eV.", "Up to 10 eV, the mean ε₂, smoothed by 0.1 eV, has 6 peaks, of which the lowest in energy and the most prominent are 1.5 at 4.3 eV, 2.5 at 5.5 eV, 1.4 at 6.8 eV and 2.9 at 7.9 eV.", "The remaining notes are on the crystal's structure and ground state.", "Its volume ends 5% smaller than in the measured structure from which it began. The calculation leaves out thermal and zero-point expansion."]}, "run_times": {"this_property": ["HSE06 single point with band energies (80 atoms, 12 k-points, bands at 7 k-points): 84 s on 32 vCPUs (Intel Xeon).", "r²SCAN+rVV10 single point with independent-particle optics (80 atoms, 24 k-points, 12-point k-mesh for the optics, 308 bands, k·p interpolation between the k-points): 74 s on 16 vCPUs (Intel Xeon).", "r²SCAN+rVV10 single point with independent-particle optics (80 atoms, 24 k-points, 1 k-point for the optics, 113 empty bands): 82 s on 16 vCPUs (Intel Xeon).", "Together these used 86 vCPU-minutes."]}}